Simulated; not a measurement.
{"material": "amorphous In₈₄Sn₁₁Al₅ oxide", "family": "amorphous oxide semiconductors", "design": {"base": "In", "second": "Sn", "second_percent": 11, "third": "Al", "third_percent": 5, "fourth": null, "fourth_percent": 0}, "nominal_atomic_percent": {"Al": 1.96, "In": 32.88, "O": 60.86, "Sn": 4.31}, "method": "One cell of this glass, which learned potentials quenched from the melt and DFT then relaxed. One cell's values scatter about the glass's. Springs kept the hot anions from pairing. So fast a quench leaves more disorder than a real glass has, and the composition may really crystallise or unmix. VASP then calculated the cells in r²SCAN+rVV10 at one k-point, without spin. A cell counts as relaxed if no force is over 0.15 eV/Å. A learned potential proposes how the ions follow a strain or a field, and directions in which it slides are pinned. That can leave one cell's modulus a fifth too high. The moduli are Voigt's averages, an upper bound. Neighbours are counted within 1.32 times the cation's usual distance to its three nearest anions, and their means are over the cations. The mean bond length averages each kind of bond's median. The formation energy is from the elements' crystals and molecules, whose runs had their own cutoff and k-meshes, with no correction. The electrons' responses are plain r²SCAN's. The spectrum is of independent electrons on a finer mesh, with the empty bands raised by HSE06's shift. Tauc's line is fitted where α is 30,000 to 200,000 per cm, and no gap is given where it ends well below the cells' lowest transitions. The index is at 633 nm, from ε∞ in a finite field, with that spectrum's dispersion.", "check_against_measurements": {"summary": "Against measurements on dense films and bulk glasses of oxides and oxynitrides, this method's mean error, and its root-mean-square error in a change, were: density 1% low and 5% (45 cases); Young's modulus 18% low and 21% (29 cases); index 1% high and 3% (34 cases); dielectric constant κ 3% low and 37% (76 cases); Tauc gap 13% low and 23% (31 cases, and 1 with no value). Over amorphous materials of all sorts, they were 1% high and 2% for 50 bond lengths, and 1% high and 13% for 53 coordination numbers. No formation energy or thermal conductivity was compared.", "properties": {"density": {"bar": "met", "least_change_taken_as_resolved": "12%"}, "Young's modulus": {"bar": "missed, with an error in a change of 21% (23% among films), against a bar of 11% and 64% for predicting no change", "least_change_taken_as_resolved": "26%"}, "refractive index": {"bar": "missed, with an error in a change of 4.1% among films, against a bar of 3.5% and 19% for predicting no change", "least_change_taken_as_resolved": "7%"}, "dielectric constant κ": {"bar": "missed, with an error in a change of 37% (45% among films), against a bar of 15% and 90% for predicting no change", "least_change_taken_as_resolved": "57%"}, "mean bond length": {"bar": "missed, with an error in a change of 2.7% among films, against a bar of 2% and 22% for predicting no change", "least_change_taken_as_resolved": "4%"}, "mean coordination number": {"bar": "missed, with an error in a change of 13% (15% among films), against a bar of 10% and 69% for predicting no change", "least_change_taken_as_resolved": "17%"}}}, "atoms_in_the_cell": {"Al": 2, "In": 34, "O": 62, "Sn": 4}, "density_g_per_cm3": 6.841, "youngs_modulus_gpa": 108.546, "mean_coordination": 5.775, "mean_bond_length_angstrom": 2.145, "formation_energy_ev_per_atom": -1.874, "bulk_modulus_gpa": 115.527, "shear_modulus_gpa": 40.4, "failures": [], "structure_from_the_learned_potential": {"cubic_cell_side_angstrom": 10.983, "positions_angstrom": {"Al": [[7.017, 1.452, 10.209], [8.309, 6.242, 9.925]], "In": [[4.158, 2.105, 1.599], [3.442, 4.167, 7.343], [3.79, 6.957, 5.209], [2.59, 8.112, 0.445], [5.733, 4.112, 4.581], [8.824, 5.781, 3.525], [5.604, 1.151, 6.928], [1.514, 9.756, 6.165], [6.482, 1.082, 3.749], [5.795, 6.825, 2.568], [8.803, 3.078, 5.669], [2.059, 3.321, 10.413], [0.339, 3.233, 2.597], [7.48, 9.489, 8.92], [10.368, 4.099, 8.814], [7.847, 3.519, 1.36], [9.494, 0.347, 2.993], [4.235, 8.825, 8.311], [10.103, 0.9, 10.556], [5.223, 6.484, 10.354], [10.942, 6.063, 0.857], [0.457, 8.168, 3.585], [3.733, 9.991, 3.792], [6.482, 9.128, 5.248], [10.59, 8.942, 9.606], [9.045, 10.307, 6.139], [0.221, 1.712, 7.138], [6.35, 6.398, 7.303], [5.15, 9.986, 0.674], [5.207, 3.455, 9.824], [2.909, 2.192, 4.684], [2.924, 5.28, 2.113], [1.473, 0.17, 1.601], [2.736, 0.45, 9.229]], "O": [[6.075, 2.4, 0.465], [8.187, 6.046, 8.18], [4.213, 10.866, 7.871], [4.181, 6.783, 1.124], [5.109, 0.254, 2.277], [4.322, 2.712, 6.141], [0.68, 10.44, 10.652], [3.362, 7.096, 9.505], [6.347, 2.083, 8.715], [8.529, 2.219, 10.657], [0.236, 10.129, 2.969], [2.322, 5.85, 6.479], [0.879, 7.45, 10.367], [3.665, 9.641, 10.248], [7.669, 7.567, 3.215], [5.057, 8.337, 3.884], [9.626, 4.6, 1.964], [6.598, 10.75, 10.323], [8.123, 2.0, 2.858], [2.748, 1.323, 0.16], [10.612, 9.061, 5.607], [5.105, 8.006, 6.539], [1.531, 4.836, 8.934], [8.684, 7.968, 10.393], [10.608, 5.127, 6.976], [8.846, 10.371, 1.185], [2.445, 0.18, 4.943], [5.059, 5.352, 6.085], [6.874, 2.449, 5.452], [6.106, 7.903, 9.007], [9.358, 10.445, 8.871], [3.415, 2.695, 8.904], [9.935, 7.47, 2.039], [2.213, 1.907, 2.701], [1.915, 4.328, 3.793], [10.716, 1.518, 1.584], [5.29, 10.913, 5.06], [1.232, 4.376, 1.032], [4.81, 2.594, 3.502], [7.135, 10.516, 7.075], [1.57, 6.965, 2.055], [7.947, 10.409, 4.224], [9.949, 1.088, 5.485], [4.352, 5.636, 3.605], [9.435, 2.711, 7.611], [10.629, 6.481, 4.704], [10.708, 7.542, 8.003], [0.392, 2.328, 9.495], [2.282, 8.487, 7.615], [1.593, 3.087, 6.267], [8.173, 5.322, 5.514], [3.853, 3.985, 0.554], [7.012, 5.444, 10.842], [2.342, 8.39, 4.639], [5.048, 5.13, 8.674], [1.212, 0.089, 7.805], [10.359, 3.691, 4.433], [8.026, 8.135, 6.43], [6.913, 4.838, 2.868], [9.771, 5.359, 10.269], [2.999, 9.668, 1.831], [6.341, 8.295, 0.99]], "Sn": [[8.308, 8.522, 1.466], [0.804, 4.811, 5.392], [1.62, 6.771, 8.424], [9.452, 6.732, 6.569]]}}, "structure_relaxed_by_dft": {"cubic_cell_side_angstrom": 10.96, "positions_angstrom": {"Al": [[7.031, 1.455, 10.165], [8.295, 6.244, 9.928]], "In": [[4.168, 2.112, 1.594], [3.416, 4.148, 7.327], [3.775, 6.932, 5.191], [2.58, 8.103, 0.453], [5.727, 4.104, 4.58], [8.798, 5.772, 3.535], [5.586, 1.14, 6.903], [1.509, 9.723, 6.15], [6.473, 1.076, 3.729], [5.799, 6.814, 2.554], [8.771, 3.068, 5.653], [2.042, 3.308, 10.389], [0.329, 3.245, 2.592], [7.476, 9.45, 8.879], [10.293, 4.052, 8.814], [7.83, 3.538, 1.344], [9.499, 0.388, 3.022], [4.232, 8.797, 8.288], [10.079, 0.885, 10.55], [5.204, 6.44, 10.332], [10.925, 6.059, 0.856], [0.453, 8.16, 3.576], [3.728, 9.966, 3.781], [6.477, 9.095, 5.227], [10.591, 8.932, 9.558], [9.032, 10.304, 6.124], [0.216, 1.697, 7.116], [6.338, 6.358, 7.284], [5.16, 9.973, 0.652], [5.164, 3.405, 9.79], [2.899, 2.186, 4.675], [2.927, 5.273, 2.108], [1.487, 0.184, 1.601], [2.697, 0.418, 9.219]], "O": [[6.076, 2.382, 0.455], [8.167, 6.01, 8.188], [4.199, 10.845, 7.869], [4.177, 6.785, 1.126], [5.109, 0.254, 2.264], [4.304, 2.701, 6.131], [0.715, 10.414, 10.621], [3.357, 7.053, 9.479], [6.347, 2.087, 8.675], [8.532, 2.253, 10.614], [0.238, 10.115, 2.947], [2.292, 5.846, 6.473], [0.879, 7.432, 10.341], [3.661, 9.605, 10.226], [7.666, 7.577, 3.242], [5.047, 8.309, 3.869], [9.612, 4.612, 1.96], [6.606, 10.728, 10.279], [8.114, 2.026, 2.848], [2.765, 1.32, 0.162], [10.582, 9.056, 5.574], [5.098, 7.982, 6.521], [1.506, 4.805, 8.913], [8.688, 7.969, 10.375], [10.545, 5.073, 6.972], [8.837, 10.398, 1.191], [2.429, 0.18, 4.93], [5.019, 5.332, 6.08], [6.853, 2.425, 5.443], [6.1, 7.867, 9.0], [9.346, 10.441, 8.85], [3.387, 2.663, 8.875], [9.924, 7.479, 2.03], [2.215, 1.926, 2.691], [1.904, 4.341, 3.795], [10.706, 1.53, 1.573], [5.274, 10.882, 5.046], [1.24, 4.372, 1.029], [4.813, 2.594, 3.491], [7.123, 10.499, 7.052], [1.567, 6.953, 2.061], [7.936, 10.383, 4.199], [9.94, 1.1, 5.419], [4.351, 5.62, 3.593], [9.387, 2.664, 7.591], [10.587, 6.477, 4.719], [10.69, 7.518, 7.967], [0.386, 2.297, 9.47], [2.271, 8.471, 7.615], [1.576, 3.082, 6.254], [8.101, 5.316, 5.525], [3.858, 3.99, 0.538], [7.019, 5.455, 10.879], [2.334, 8.366, 4.631], [5.06, 5.096, 8.658], [1.185, 0.066, 7.788], [10.312, 3.71, 4.421], [8.006, 8.118, 6.46], [6.903, 4.839, 2.865], [9.753, 5.348, 10.255], [2.994, 9.652, 1.83], [6.356, 8.292, 0.997]], "Sn": [[8.313, 8.542, 1.478], [0.786, 4.807, 5.392], [1.615, 6.741, 8.411], [9.418, 6.701, 6.574]]}}, "run_times": ["melt and quench on the learned potential PET-MAD-S 1.6 (with VASP's single points, to correct its pressure), 6 runs (97 to 102 atoms): 3,072 to 6,098 s each on 16 vCPUs (AMD EPYC, Intel Xeon).", "r²SCAN+rVV10 relaxation in VASP, 6 runs (97 to 102 atoms): 838 to 3,971 s each on 16 vCPUs (AMD EPYC).", "r²SCAN response to a field in VASP, 4 runs (97 to 100 atoms): 1,612 to 4,197 s each on 16 vCPUs (AMD EPYC, Intel Xeon).", "r²SCAN+rVV10 force constants in VASP, 4 runs (97 to 100 atoms): 730 to 1,216 s each on 16 vCPUs (AMD EPYC, Intel Xeon).", "r²SCAN+rVV10 elastic constants in VASP, 6 runs (97 to 102 atoms): 1,388 to 3,388 s each on 16 vCPUs (AMD EPYC, Intel Xeon).", "HSE06 levels in VASP, 4 runs (97 to 100 atoms): 251 to 458 s each on 16 vCPUs (AMD EPYC, Intel Xeon).", "r²SCAN optical spectrum in VASP, 4 runs (97 to 100 atoms): 1,246 to 1,791 s each on 16 vCPUs (AMD EPYC)."]}